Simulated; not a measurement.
{"formula": "Ga2GeSe", "space_group": "I-42d", "property": "spin–orbit splittings at the band edges", "method": {"name": "r²SCAN with spin–orbit coupling", "program": "dft", "known_error": "In our tests on 11 semiconductors with no atom heavier than tellurium, r²SCAN's split-off energies were typically 5% under the measured ones (in Carrier and Wei, arXiv:cond-mat/0403409), while its gaps are usually too narrow, and its spin splittings have had only one test against measurement (Sakano et al., arXiv:1205.3005)."}, "notes": ["The bands, and so the gap, were made self-consistent with spin–orbit coupling, with no atom moved."], "structure": {"cell": {"a": 5.728, "c": 11.581}, "sites": [["Ga", "8d", 0.2283, 0.25, 0.125], ["Ge", "4a", 0, 0, 0], ["Se", "4b", 0, 0, 0.5]], "relaxed_in": "r²SCAN", "starting_structure": "a calculated one from the Alexandria database"}, "values": {"r²SCAN_gap_without_the_coupling_eV": 0.84, "r²SCAN_gap_with_the_coupling_eV": 0.75, "valence_top_at": "Γ", "conduction_bottom_at": "Γ", "valence_split_off_energy_eV": 0.27, "valence_spin_splitting_meV": 0, "valence_spin_splitting_coefficient_α_eV_Å": 0.09, "conduction_spin_splitting_meV": 0, "conduction_spin_splitting_coefficient_α_eV_Å": 0.08}, "ground_state": {"method": "r²SCAN", "program": "dft", "energy_above_hull_meV_per_atom": 0, "magnetic_order": "none"}, "notes_on_the_results": {"notes": ["Without the coupling, the valence edge at Γ has three levels within 5.5 meV. With it, the second pair of levels there lies 8.8 meV lower than the first, and the third 278 meV lower. That fits one threefold level which the crystal field has split, with a split-off energy of 274 meV, though the levels' orbitals weren't examined.", "Without the coupling, the conduction edge isn't a threefold level that lies clear of the other bands, so it gets no split-off energy.", "Spins at the valence edge: the band's two branches lie within 1 meV of each other. Near Γ they part by 2αk, with a linear coefficient α of 0.09 eV Å across [0 0 1] and next to nothing along it. The two branches carry next to no spin. What they have is about 4% of a full spin, and its share on one axis, 50%, doesn't count.", "Spins at the conduction edge: the band's two branches lie within 1 meV of each other. Near Γ they part by 2αk, with a linear coefficient α of 0.08 eV Å across [0 0 1] and next to nothing along it. The spins turn the opposite way to k as k goes round the point, in Dresselhaus's pattern. Their component along any one axis makes up at most 50% of their squared length, with each direction of k weighted by its splitting squared.", "The remaining notes are on the crystal's structure and ground state.", "At its size, the gap in r²SCAN is typically 20 to 40% too narrow, by our tests, and can be under half the real one."]}, "run_times": {"this_property": ["r²SCAN+SOC single point with band energies (8 atoms, 75 k-points, with a search for the band edges): 83 s on 16 vCPUs (Intel Xeon)."]}}